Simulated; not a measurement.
{"formula": "NbFeNiRh", "space_group": "Pmmm", "property": "relaxed structure and formation energy", "method": {"name": "r²SCAN", "program": "dft", "known_error": "On magnetic metals in our tests, it missed measured formation enthalpies by 0.08 eV per atom and volumes by 2% on average. Its competing phases and elements may have used any of our builds. Put on one zero, their energies agreed within 0.13 meV per atom in nine of ten, but about one magnetic run in fifty ended in another state."}, "notes": ["A learned potential took the relaxation's first steps, and DFT finished it. No distortion of lower symmetry was looked for, except any that an order of spins or orbitals brings, so the crystal may be unstable against one.", "The hull is built from a list of measured and predicted phases of these elements, in the same method. Most of those were relaxed by a learned potential and then loosely by DFT, which in a few left the potential's cell as it was.", "In our tests the cohesive energies of 22 transition metals missed by 0.4 eV per atom on average, and a compound carries its elements' errors in proportion.", "The states at the Fermi level are averaged over about 0.1 eV.", "Our list of phases has no other structure of this formula, so none was compared.", "r²SCAN puts the magnetic metals Cr, Fe and Co too low in energy beside many of their compounds, so one that has been made can seem unstable, most of all where that element is among its competing phases. In our tests, the formation energies of CoSb, Co₂P, Zr₂Co, HfCo₂, FeGe, FeSi and Cr₃Si lay about 0.1 to 0.2 eV per atom above measured ones, but those of Pt's alloys with Cr or Fe (CrPt₃, FePt, FePt₃ and Fe₃Pt) lay about as far below.", "r²SCAN can give a metal moments that are too large, or that the real one lacks, and can choose the wrong order."], "values": {"formation_energy_eV_per_atom": -0.264, "energy_above_hull_meV_per_atom": 42, "cohesive_energy_eV_per_atom": 5.56, "band_gap_eV": 0.0, "states_at_fermi_level_per_eV_per_atom": 0.36, "unenhanced_sommerfeld_coefficient_mJ_per_K2_per_mol_of_atoms": 0.85, "density_g_per_cm3": 9.71, "volume_Å3_per_atom": 13.27, "magnetic_order": "ferrimagnetic", "kind_of_order_is_decided_in_this_method": true, "net_moment_μB_per_formula_unit": 1.85, "dimensions_of_bonding": 3, "is_polar": false, "nearest_neighbours_Å": {"Nb–Fe": 2.65, "Ni–Rh": 2.65}, "neighbours": {"Nb": "4 Fe at 2.65 Å, 4 Rh at 2.66 Å and 4 Ni at 2.66 Å [cuboctahedron]", "Fe": "4 Nb at 2.65 Å, 4 Ni at 2.66 Å and 4 Rh at 2.66 Å [cuboctahedron]", "Ni": "4 Rh at 2.65 Å, 4 Fe at 2.66 Å and 4 Nb at 2.66 Å [cuboctahedron]", "Rh": "4 Ni at 2.65 Å, 4 Nb at 2.66 Å and 4 Fe at 2.66 Å [cuboctahedron]"}, "shortest_distances_of_other_pairs_Å": {"Nb–Nb": 3.75, "Fe–Fe": 3.75, "Ni–Ni": 3.75, "Rh–Rh": 3.75}, "lowest_mixture_of_other_formulas": [{"formula": "NbNi3", "space_group": "Pmmn", "share_of_atoms": 0.292, "formation_energy_eV_per_atom": -0.281, "structure_is_from": "the Materials Project"}, {"formula": "Fe8Ni", "space_group": "I4/mmm", "share_of_atoms": 0.281, "formation_energy_eV_per_atom": -0.044, "structure_is_from": "Alexandria"}, {"formula": "NbRh3", "space_group": "P6_3/mmc", "share_of_atoms": 0.258, "formation_energy_eV_per_atom": -0.582, "structure_is_from": "the Materials Project"}, {"formula": "Nb2Rh", "space_group": "P4_2/mnm", "share_of_atoms": 0.169, "formation_energy_eV_per_atom": -0.365, "structure_is_from": "Alexandria"}], "energy_above_that_mixture_meV_per_atom": 42}, "structure": {"cell": {"a": 3.753, "b": 3.757, "c": 3.765}, "sites": [["Nb", "1a", 0, 0, 0], ["Fe", "1f", 0.5, 0.5, 0], ["Ni", "1g", 0, 0.5, 0.5], ["Rh", "1d", 0.5, 0, 0.5]], "relaxed_in": "r²SCAN", "before_relaxation": {"source": "a calculated one from the Alexandria database", "space_group": "Pmmm", "cell": {"a": 3.762, "b": 3.765, "c": 3.816}, "sites": [["Nb", "1a", 0, 0, 0], ["Fe", "1f", 0.5, 0.5, 0], ["Ni", "1g", 0, 0.5, 0.5], ["Rh", "1d", 0.5, 0, 0.5]]}}, "notes_on_the_results": {"notes": ["The formation energy is relative to bcc Nb, ferromagnetic bcc Fe, ferromagnetic fcc Ni and fcc Rh."]}, "run_times": {"relaxation_and_ground_state": ["The learned potential PET-OMat, first guess at the structure, which DFT may not use (4 atoms): 7 s on 4 vCPUs (AMD EPYC).", "r²SCAN single point, 2 runs (4 atoms, spin-polarised): 10 s (200 k-points) and 37 s (896 k-points, light settings) on 4 vCPUs (AMD EPYC).", "r²SCAN relaxation, 5 runs (spin-polarised): from 11 s (4 atoms, 686 k-points, 6 steps) to 24 s (4 atoms, 4,056 k-points, 5 steps) on 16 vCPUs (AMD EPYC), summing to 83 s.", "r²SCAN single point, 12 runs (light settings): from 9 s (4 atoms, 896 k-points) to 28 s (8 atoms, 448 k-points, spin-polarised) on 4 vCPUs (AMD EPYC), summing to 3.4 min.", "r²SCAN single point, 2 runs (spin-polarised): 13 s (8 atoms, 800 k-points) and 19 s (16 atoms, 224 k-points, light settings) on 16 vCPUs (AMD EPYC).", "r²SCAN single point with band energies (4 atoms, 4,056 k-points, bands at 629 k-points, spin-polarised): 15 s on 16 vCPUs (AMD EPYC).", "Together these used 52 vCPU-minutes."]}}